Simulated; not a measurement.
{"formula": "La6As5", "space_group": "C2/m", "property": "electric field gradients and quadrupole couplings", "method": {"name": "r²SCAN+rVV10", "program": "dft", "known_error": "In our tests on 74 crystals, none a known magnet or with a U, 83 quadrupole couplings lay typically 10% from the measured ones, but small ones can be far off, and in four salts with nearly degenerate d orbitals Fe's Mössbauer splittings were mostly 1.6 to 3 times too large."}, "notes": ["The gradients are for atoms at rest. Vzz is the tensor's principal value of largest size. A coupling is the size of eQVzz/h, for the isotope's tabulated quadrupole moment Q (Stone, IAEA, INDC(NDS)-0833, 2021). A site's number counts its element's sites in the structure's order.", "The gradients are those of the magnetic state, whose order, uneven filling of the orbitals or slight distortion can give a site a gradient or an asymmetry that the structure's symmetry forbids. Where it makes a site's atoms differ, the largest is given. An NQR line leaves out the hyperfine field of that order, which would split it."], "caution": "Some of these results are doubtful; see the notes after them.", "structure": {"cell": {"a": 7.516, "b": 13.006, "c": 7.519, "beta": 109.48}, "sites": [["La", "4i", 0.2411, 0, 0.7577], ["La", "8j", 0.2427, 0.1722, 0.2452], ["As", "2a", 0, 0, 0], ["As", "4g", 0, 0.3343, 0], ["As", "4h", 0, 0.1666, 0.5]], "relaxed_in": "r²SCAN+rVV10", "starting_structure": "a calculated one from the Alexandria database"}, "values": {"sites": {"La1": {"Vzz_1e21_V_per_m2": 12.4, "asymmetry": 0.04, "isotope": "139La", "quadrupole_coupling_size_MHz": 61.7, "highest_NQR_line_MHz": 13.2}, "La2": {"Vzz_1e21_V_per_m2": 12.6, "asymmetry": 0.02, "isotope": "139La", "quadrupole_coupling_size_MHz": 62.9, "highest_NQR_line_MHz": 13.5}, "As1": {"Vzz_1e21_V_per_m2": 2.72, "asymmetry": 0.82, "Vzz_axis": "at 89° to its shortest bond (to La)", "isotope": "75As", "quadrupole_coupling_size_MHz": 20.4, "highest_NQR_line_MHz": 11.3}, "As2": {"Vzz_1e21_V_per_m2": 1.73, "asymmetry": 0.47, "Vzz_axis": "at 75° to its shortest bond (to La)", "isotope": "75As", "quadrupole_coupling_size_MHz": 13.0, "highest_NQR_line_MHz": 6.75}, "As3": {"Vzz_1e21_V_per_m2": -1.57, "asymmetry": 0.14, "Vzz_axis": "at 51° to its shortest bond (to La)", "isotope": "75As", "quadrupole_coupling_size_MHz": 11.8, "highest_NQR_line_MHz": 5.91}}}, "ground_state": {"method": "r²SCAN+rVV10", "program": "dft", "energy_above_hull_meV_per_atom": 19, "magnetic_order": "ferromagnetic"}, "notes_on_the_results": {"notes": ["By Löwdin's projections, As1's p orbital along the axis of Vzz holds 1.32 electrons, and the two across it 1.31 each on average; As2's p orbital along the axis of Vzz holds 1.32 electrons, and the two across it 1.31 each on average; As3's p orbital along the axis of Vzz holds 1.32 electrons, and the two across it 1.32 each on average. These counts move charge from anions to cations, so they compare only between sites with like neighbours, and to about 0.03 electron. In our tests an imbalance of under 0.2 electron followed the gradient poorly.", "At La1 and La2, a coarser mesh of k-points may change the gradient by up to a quarter, or by 0.04 × 10²¹ V/m² where it is small.", "Where the asymmetry is near 1, Vzz's sign and axis say little.", "The remaining notes are on the crystal's structure and ground state.", "DFT often gives a metal weak moments that the real one lacks, so this one's may not be real."]}, "run_times": {"this_property": ["r²SCAN+rVV10 single point with electric field gradients, 2 runs (11 atoms, spin-polarised): 68 s (256 k-points) and 1.8 min (576 k-points) on 16 vCPUs (AMD EPYC).", "r²SCAN+rVV10 single point (11 atoms, 256 k-points, spin-polarised): 85 s on 16 vCPUs (AMD EPYC).", "Together these used 70 vCPU-minutes."]}}